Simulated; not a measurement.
{"formula": "Fr2TlBiI6", "space_group": "Fm-3m", "property": "band gap", "method": {"name": "HSE06, without phonons or spin–orbit coupling, but for the values that name the coupling", "program": "dft", "known_error": "In our tests on ten halides of Tl or Pb, HSE06 without spin–orbit coupling missed the measured gap by 0.3 eV on average, either way."}, "notes": ["The change that spin–orbit coupling makes to the gap is from HSE06 made self-consistent with it.", "In our tests on five halides of Tl or Pb, HSE06's gap with the coupling was 0.4 to 1.0 eV narrower than the measured one.", "The remaining notes are on the crystal's structure and ground state.", "Nearly all the compounds of Fr from which the hull is built are copies of like elements' compounds, so a missing competing phase is likelier than usual.", "The ground state's two gaps alone don't show whether spin–orbit coupling has inverted the bands."], "caution": "Some of these results are doubtful; see the notes after them.", "structure": {"cell": {"a": 12.564}, "sites": [["Fr", "8c", 0.25, 0.25, 0.25], ["Tl", "4a", 0, 0, 0], ["Bi", "4b", 0.5, 0.5, 0.5], ["I", "24e", 0.2572, 0, 0]], "relaxed_in": "r²SCAN+rVV10", "starting_structure": "a guess, made by putting other elements into another crystal's structure, with its cell estimated from like compounds, by learned potentials and a fit to DFT's volumes"}, "values": {"band_gap_eV": 1.49, "gap_type": "direct", "valence_top_at": "Γ", "conduction_bottom_at": "Γ", "least_direct_gap_eV": 1.49, "band_gap_with_spin_orbit_eV": 0.16, "least_direct_gap_with_spin_orbit_eV": 0.16}, "ground_state": {"method": "r²SCAN+rVV10", "program": "dft", "energy_above_hull_meV_per_atom": 38, "band_gap_eV": 1.33, "band_gap_with_spin_orbit_eV": 0.08, "magnetic_order": "none"}, "notes_on_the_results": {"notes": ["In so narrow a gap the coupling may have inverted the bands, which this calculation doesn't check."]}, "run_times": {"this_property": ["HSE06 single point with band energies (10 atoms, 3×3×3 k-mesh, bands at 1 k-point): 18 s on 32 vCPUs (Intel Xeon).", "HSE06 single point (10 atoms, 16 k-points): 14 s on 16 vCPUs (Intel Xeon).", "HSE06+SOC single point (10 atoms, 3×3×3 k-mesh): 15 min on 32 vCPUs (Intel Xeon).", "HSE06+SOC single point with band energies, 3 runs (10 atoms, 3×3×3 k-mesh, bands at 2 k-points): 41 to 59 min each on 16 vCPUs (Intel Xeon), summing to 2.6 h.", "Together these used 49 vCPU-hours."]}}